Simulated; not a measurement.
{"series": "Ions by the loss of Cl from SiCl(OH)ₙ, in the gas", "what_changes": "the number of OH ligands, n", "about": "These values are gathered from the members' own records, and the series may have further members that aren't given here. A pair of members is compared in the methods that have both. The methods disagree on it if two put it in opposite orders, each by more than any stated margin, and it's otherwise too close to tell if one is within that margin. Signs are counted likewise. A percentage is null where the mean size is within the margin. Agreement between methods doesn't show that they're right.", "quantities": [{"quantity": "the threshold at 0 K of dissociative attachment, with the electron on what is lost, in eV", "methods_and_checks": ["A threshold is the least energy that an electron has to bring for the parts at rest, with no barrier or resonance calculated, and a negative one means that the step gives out energy. Single points in PySCF, in a triple-zeta basis with diffuse functions (quadruple zeta for CCSD(T)), on ωB97X-D3(BJ) structures, with a shared spin–orbit shift and, unless the value is vertical, zero-point energy. A member may never have been made. Each ion has the lowest form that any start reached. Other isomers weren't searched for, and may lie lower. Thresholds of attachment aren't checked against measurements."], "members": [{"member": "e⁻ + SiCl → Si + Cl⁻", "ωB97M-V": 0.88, "PBE0-D3(BJ)": 0.9, "r²SCAN-D4": 0.88, "B2GP-PLYP-D3(BJ)": 0.82, "CCSD(T)": 0.8}, {"member": "e⁻ + SiCl(OH) → Si(OH) + Cl⁻", "ωB97M-V": 1.16, "PBE0-D3(BJ)": 1.07, "r²SCAN-D4": 1.05, "B2GP-PLYP-D3(BJ)": 1.07, "CCSD(T)": 1.08}, {"member": "e⁻ + SiCl(OH)2 → Si(OH)2 + Cl⁻", "ωB97M-V": -1.01, "PBE0-D3(BJ)": -0.63, "r²SCAN-D4": -0.52, "B2GP-PLYP-D3(BJ)": -0.8, "CCSD(T)": -0.87}, {"member": "e⁻ + SiCl(OH)3 → Si(OH)3 + Cl⁻", "ωB97M-V": 1.57, "PBE0-D3(BJ)": 1.44, "r²SCAN-D4": 1.38, "B2GP-PLYP-D3(BJ)": 1.49, "CCSD(T)": 1.57}], "agreement": {"margin": 0.05, "all methods": {"on_each_member's_sign": {"agree": 4, "disagree": 0}, "on_each_pair's_order": {"agree": 6, "disagree": 0}}, "PBE0-D3(BJ) against ωB97M-V": {"on_each_member's_sign": {"agree": 4, "disagree": 0}, "on_each_pair's_order": {"agree": 6, "disagree": 0}, "mean_difference": 0.045, "mean_absolute_difference_as_percent_of_the_mean_size": 13.4, "mean_absolute_difference_in_changes_between_members_as_percent_of_their_mean_size": 20.4}, "r²SCAN-D4 against ωB97M-V": {"on_each_member's_sign": {"agree": 4, "disagree": 0}, "on_each_pair's_order": {"agree": 6, "disagree": 0}, "mean_difference": 0.0475, "mean_absolute_difference_as_percent_of_the_mean_size": 17.1, "mean_absolute_difference_in_changes_between_members_as_percent_of_their_mean_size": 26.8}, "B2GP-PLYP-D3(BJ) against ωB97M-V": {"on_each_member's_sign": {"agree": 4, "disagree": 0}, "on_each_pair's_order": {"agree": 6, "disagree": 0}, "mean_difference": -0.005, "mean_absolute_difference_as_percent_of_the_mean_size": 9.5, "mean_absolute_difference_in_changes_between_members_as_percent_of_their_mean_size": 11.5}, "CCSD(T) against ωB97M-V": {"on_each_member's_sign": {"agree": 4, "disagree": 0}, "on_each_pair's_order": {"agree": 6, "disagree": 0}, "mean_difference": -0.005, "mean_absolute_difference_as_percent_of_the_mean_size": 6.5, "mean_absolute_difference_in_changes_between_members_as_percent_of_their_mean_size": 9.2}}}, {"quantity": "the threshold at 0 K of dissociative ionisation, in eV", "methods_and_checks": ["A threshold is the least energy that an electron has to bring for the parts at rest, with no barrier or resonance calculated, and a negative one means that the step gives out energy. Single points in PySCF, in a triple-zeta basis with diffuse functions (quadruple zeta for CCSD(T)), on ωB97X-D3(BJ) structures, with a shared spin–orbit shift and, unless the value is vertical, zero-point energy. A member may never have been made. Each ion has the lowest form that any start reached. Other isomers weren't searched for, and may lie lower. The check that follows covers only the members that are marked as within it. On 16 measured thresholds of dissociative ionisation (of halomethanes, three hydrides and three carbonyls), ωB97M-V is off by a mean of 0.25 eV (2.1%), which passes the limit of 3% that was set beforehand, as do its trends."], "members": [{"member": "e⁻ + SiCl → Si⁺ + Cl + 2 e⁻", "ωB97M-V": 12.36, "PBE0-D3(BJ)": 12.61, "r²SCAN-D4": 12.74, "B2GP-PLYP-D3(BJ)": 12.33, "CCSD(T)": 12.44}, {"member": "e⁻ + SiCl(OH) → Si(OH)⁺ + Cl + 2 e⁻", "ωB97M-V": 11.16, "PBE0-D3(BJ)": 11.36, "r²SCAN-D4": 11.43, "B2GP-PLYP-D3(BJ)": 11.16, "CCSD(T)": 11.23}, {"member": "e⁻ + SiCl(OH)2 → Si(OH)2⁺ + Cl + 2 e⁻", "ωB97M-V": 11.7, "PBE0-D3(BJ)": 11.83, "r²SCAN-D4": 11.84, "B2GP-PLYP-D3(BJ)": 11.7, "CCSD(T)": 11.8}, {"member": "e⁻ + SiCl(OH)3 → Si(OH)3⁺ + Cl + 2 e⁻", "ωB97M-V": 11.75, "PBE0-D3(BJ)": 11.78, "r²SCAN-D4": 11.81, "B2GP-PLYP-D3(BJ)": 11.68, "CCSD(T)": 11.79}], "agreement": {"margin": 0.05, "all methods": {"on_each_member's_sign": {"agree": 4, "disagree": 0}, "on_each_pair's_order": {"agree": 5, "disagree": 0, "too_close_to_tell": 1}}, "PBE0-D3(BJ) against ωB97M-V": {"on_each_member's_sign": {"agree": 4, "disagree": 0}, "on_each_pair's_order": {"agree": 5, "disagree": 0, "too_close_to_tell": 1}, "mean_difference": 0.152, "mean_absolute_difference_as_percent_of_the_mean_size": 1.3, "mean_absolute_difference_in_changes_between_members_as_percent_of_their_mean_size": 20.0}, "r²SCAN-D4 against ωB97M-V": {"on_each_member's_sign": {"agree": 4, "disagree": 0}, "on_each_pair's_order": {"agree": 5, "disagree": 0, "too_close_to_tell": 1}, "mean_difference": 0.213, "mean_absolute_difference_as_percent_of_the_mean_size": 1.8, "mean_absolute_difference_in_changes_between_members_as_percent_of_their_mean_size": 29.9}, "B2GP-PLYP-D3(BJ) against ωB97M-V": {"on_each_member's_sign": {"agree": 4, "disagree": 0}, "on_each_pair's_order": {"agree": 5, "disagree": 0, "too_close_to_tell": 1}, "mean_difference": -0.025, "mean_absolute_difference_as_percent_of_the_mean_size": 0.2, "mean_absolute_difference_in_changes_between_members_as_percent_of_their_mean_size": 6.6}, "CCSD(T) against ωB97M-V": {"on_each_member's_sign": {"agree": 4, "disagree": 0}, "on_each_pair's_order": {"agree": 5, "disagree": 0, "too_close_to_tell": 1}, "mean_difference": 0.0725, "mean_absolute_difference_as_percent_of_the_mean_size": 0.6, "mean_absolute_difference_in_changes_between_members_as_percent_of_their_mean_size": 5.2}}}, {"quantity": "the threshold at 0 K of dissociative attachment, with the electron on what remains, in eV", "methods_and_checks": ["A threshold is the least energy that an electron has to bring for the parts at rest, with no barrier or resonance calculated, and a negative one means that the step gives out energy. Single points in PySCF, in a triple-zeta basis with diffuse functions (quadruple zeta for CCSD(T)), on ωB97X-D3(BJ) structures, with a shared spin–orbit shift and, unless the value is vertical, zero-point energy. A member may never have been made. Each ion has the lowest form that any start reached. Other isomers weren't searched for, and may lie lower. Thresholds of attachment aren't checked against measurements."], "members": [{"member": "e⁻ + SiCl → Si⁻ + Cl", "ωB97M-V": 3.19, "PBE0-D3(BJ)": 2.97, "r²SCAN-D4": 2.92, "B2GP-PLYP-D3(BJ)": 3.08, "CCSD(T)": 2.92}, {"member": "e⁻ + SiCl(OH) → Si(OH)⁻ + Cl", "ωB97M-V": 4.43, "PBE0-D3(BJ)": 4.08, "r²SCAN-D4": 4.04, "B2GP-PLYP-D3(BJ)": 4.24, "CCSD(T)": 4.19}, {"member": "e⁻ + SiCl(OH)3 → Si(OH)3⁻ + Cl", "ωB97M-V": 3.72, "PBE0-D3(BJ)": 3.77, "r²SCAN-D4": 3.86, "B2GP-PLYP-D3(BJ)": 3.76, "CCSD(T)": 3.73}], "agreement": {"margin": 0.05, "all methods": {"on_each_member's_sign": {"agree": 3, "disagree": 0}, "on_each_pair's_order": {"agree": 3, "disagree": 0}}, "PBE0-D3(BJ) against ωB97M-V": {"on_each_member's_sign": {"agree": 3, "disagree": 0}, "on_each_pair's_order": {"agree": 3, "disagree": 0}, "mean_difference": -0.173, "mean_absolute_difference_as_percent_of_the_mean_size": 5.5, "mean_absolute_difference_in_changes_between_members_as_percent_of_their_mean_size": 32.3}, "r²SCAN-D4 against ωB97M-V": {"on_each_member's_sign": {"agree": 3, "disagree": 0}, "on_each_pair's_order": {"agree": 3, "disagree": 0}, "mean_difference": -0.173, "mean_absolute_difference_as_percent_of_the_mean_size": 7.1, "mean_absolute_difference_in_changes_between_members_as_percent_of_their_mean_size": 42.7}, "B2GP-PLYP-D3(BJ) against ωB97M-V": {"on_each_member's_sign": {"agree": 3, "disagree": 0}, "on_each_pair's_order": {"agree": 3, "disagree": 0}, "mean_difference": -0.0867, "mean_absolute_difference_as_percent_of_the_mean_size": 3.0, "mean_absolute_difference_in_changes_between_members_as_percent_of_their_mean_size": 18.5}, "CCSD(T) against ωB97M-V": {"on_each_member's_sign": {"agree": 3, "disagree": 0}, "on_each_pair's_order": {"agree": 3, "disagree": 0}, "mean_difference": -0.167, "mean_absolute_difference_as_percent_of_the_mean_size": 4.6, "mean_absolute_difference_in_changes_between_members_as_percent_of_their_mean_size": 22.6}}}]}